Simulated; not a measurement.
{"formula": "Ni3Zn2Ge", "space_group": "P-3m1", "property": "relaxed structure and formation energy", "method": {"name": "r²SCAN", "program": "dft", "known_error": "On alloys and other crystals with few anions or none in our tests, it missed measured formation enthalpies by 0.05 eV per atom and volumes by 1.5% on average. Its competing phases and elements may have used any of our builds. Put on one zero, their energies agreed within 0.13 meV per atom in nine of ten, but about one magnetic run in fifty ended in another state."}, "notes": ["A learned potential took the relaxation's first steps, and DFT finished it. No distortion of lower symmetry was looked for, except any that an order of spins or orbitals brings, so the crystal may be unstable against one.", "The hull is built from a list of measured and predicted phases of these elements, in the same method. Most of those were relaxed by a learned potential and then loosely by DFT, which in a few left the potential's cell as it was.", "In our tests the cohesive energies of 22 transition metals missed by 0.4 eV per atom on average, and a compound carries its elements' errors in proportion.", "The states at the Fermi level are averaged over about 0.1 eV.", "A label such as Ni1 counts that element's sites, in the structure's order.", "The formation energy is relative to ferromagnetic fcc Ni, hcp Zn and diamond Ge.", "Our list of phases has no other structure of this formula, so none was compared."], "structure": {"cell": {"a": 4.045, "c": 4.972}, "sites": [["Ni", "1a", 0, 0, 0], ["Ni", "2d", "1/3", "2/3", 0.3515], ["Zn", "2d", "1/3", "2/3", 0.8524], ["Ge", "1b", 0, 0, 0.5]], "relaxed_in": "r²SCAN", "before_relaxation": {"source": "a calculated one from the Alexandria database", "space_group": "P-3m1", "cell": {"a": 4.104, "c": 5.037}, "sites": [["Ni", "1a", 0, 0, 0], ["Ni", "2d", "1/3", "2/3", 0.3531], ["Zn", "2d", "1/3", "2/3", 0.8533], ["Ge", "1b", 0, 0, 0.5]]}}, "values": {"formation_energy_eV_per_atom": -0.243, "energy_above_hull_meV_per_atom": 15, "cohesive_energy_eV_per_atom": 3.71, "band_gap_eV": 0.0, "states_at_fermi_level_per_eV_per_atom": 0.49, "unenhanced_sommerfeld_coefficient_mJ_per_K2_per_mol_of_atoms": 1.15, "density_g_per_cm3": 8.95, "volume_Å3_per_atom": 11.74, "magnetic_order": "none", "dimensions_of_bonding": 3, "is_polar": false, "nearest_neighbours_Å": {"Ni–Ge": 2.45, "Ni–Zn": 2.45}, "neighbours": {"Ni1": "6 Zn at 2.45 Å, 2 Ge at 2.49 Å and 6 Ni at 2.92 Å", "Ni2": "3 Ge at 2.45 Å, 5 Zn (1 at 2.48, 1 at 2.49 and 3 at 2.55 Å) and 6 Ni (3 at 2.76 and 3 at 2.92 Å)", "Zn": "8 Ni at 2.45 to 2.55 Å, 3 Zn at 2.76 Å and 3 Ge at 2.92 Å", "Ge": "8 Ni (6 at 2.45 and 2 at 2.49 Å) and 6 Zn at 2.92 Å"}, "lowest_mixture_of_other_formulas": [{"formula": "Ni6Zn5Ge", "space_group": "Immm", "share_of_atoms": 0.8, "formation_energy_eV_per_atom": -0.257, "structure_is_by_analogy": true}, {"formula": "NiGe", "space_group": "Pnma", "share_of_atoms": 0.2, "formation_energy_eV_per_atom": -0.263, "structure_is_from": "the Materials Project"}], "energy_above_that_mixture_meV_per_atom": 15}, "notes_on_the_results": {"notes": ["The relaxed crystal is itself among the listed phases, one from Alexandria.", "No lower state came from starting with parallel or opposed spins."]}, "run_times": {"relaxation_and_ground_state": ["The learned potential PET-OMat, first guess at the structure, which DFT may not use (6 atoms): 9 s on 4 vCPUs (AMD EPYC).", "r²SCAN single point, 12 runs: from 6 s (6 atoms, 525 k-points, light settings) to 15 s (6 atoms, 525 k-points, spin-polarised, light settings) on 4 vCPUs (AMD EPYC), summing to 2.0 min.", "r²SCAN single point, 2 runs (12 atoms, 288 k-points, spin-polarised, light settings): 10 to 12 s each on 16 vCPUs (AMD EPYC).", "r²SCAN relaxation (6 atoms, 486 k-points, 5 steps): 12 s on 4 vCPUs (AMD EPYC).", "r²SCAN single point with band energies (6 atoms, 800 k-points, bands at 359 k-points): 18 s on 4 vCPUs (AMD EPYC).", "Together these used 17 vCPU-minutes."]}}